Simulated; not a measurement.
{"material": "amorphous Hf₇₇Al₁₅Zr₈ oxynitride with 42% N", "nominal_atomic_percent": {"Al": 5.79, "Hf": 29.72, "N": 25.79, "O": 35.61, "Zr": 3.09}, "how_its_cells_were_made": "The learned potential PET-MAD-S 1.6 cooled 6 melts of about 100 atoms (starting temperature 4300 to 4500 K) at 94 to 99 K/ps, with its pressure corrected to DFT's, to 45% of their starting temperature, and then to 300 K in a few ps. VASP, in r²SCAN+rVV10 without spin, then relaxed each glass's atoms and volume at 0 K. Springs kept the hot anions from pairing. So fast a quench leaves more disorder than a real glass has, and the composition may really crystallise or unmix.", "cells": 6, "density": {"method": "The volume that VASP's r²SCAN+rVV10 gave after the learned potential's quench.", "known_error": "It was 4% from the measured density (root mean square) in 45 oxide glasses and dense films.", "g_per_cm3": 8.95}, "thermal_conductivity": {"method": "Calculated by the harmonic theory of Allen and Feldman, in r²SCAN+rVV10 without spin, by our plane-wave PAW DFT code. That relaxed each cell's atoms again at its volume, to 0.003 eV/Å, and found its force constants by perturbation theory, at 500 eV and Γ. They were interpolated to 4×4×4 wavevectors, with the long-ranged forces of the Born charges. A mode's diffusivity sums its couplings to the others by the heat flux, and we gave that sum's delta function a Gaussian's standard deviation of 1.2 to 1.3 meV, which is four spacings of the lower half of the modes. The modes have Bose–Einstein statistics, and the structure is frozen at every temperature. Anharmonicity, the long free paths of sound waves, any electrons' heat and a film's interfaces are left out.", "known_error": "It usually reads low, and it failed its check on films. For about 55 bulk oxide glasses at room temperature, it gave a median 0.8 of the measured value, and 0.65 to 1.1 for eight in ten. About a quarter of those were measured as diffusivities, which we multiplied by our own heat capacities. For 19 oxide and nitride films the median was 0.8 too, but that range was 0.5 to 1.6, and it predicted the changes between one laboratory's films no better than assuming none. In–Zn and In–Ga–Zn oxides read 0.45 to 0.75, and no oxide of Hf or Zr could be checked. Other temperatures are nearly unchecked, and the cold values can be much lower still, as Si₃N₄'s was at 100 K.", "numerical_tests": "In tests on three to fourteen oxide cells each, other k-points, a higher cutoff or HSE06 moved the value at 300 K by under 2%. Twice the atoms moved Al₂O₃'s by 2%, and SiO₂'s by −1 ± 8%. VASP's force constants, with our own sum, agreed within 3% in two cells.", "at_300_k_w_per_m_k": 0.819, "its_standard_error_over_the_cells": 0.02, "by_cell_at_300_k_w_per_m_k": {"1": 0.76, "2": 0.893, "3": 0.832, "4": 0.761, "5": 0.829, "6": 0.837}, "thermal_diffusivity_at_300_k_mm2_per_s": 0.33, "by_temperature_w_per_m_k": {"100 K": 0.399, "150 K": 0.548, "200 K": 0.666, "250 K": 0.754, "300 K": 0.819, "400 K": 0.902, "500 K": 0.948, "600 K": 0.977}}, "minimum_thermal_conductivity": {"method": "Cahill and Pohl's formula, for comparison, with the speeds of sound from Voigt's averages of VASP's r²SCAN+rVV10 elastic constants. For those a learned potential proposed how the ions follow a strain.", "known_error": "For about 75 oxides and nitrides, the value at 300 K was a median 1.0 times the measured one, and 0.7 to 1.6 for eight in ten. Such cells' Young's moduli average about a fifth under the measured ones, so the speeds are probably a tenth low.", "longitudinal_and_transverse_speeds_km_per_s": [5.13, 2.62], "at_300_k_w_per_m_k": 0.96, "at_high_temperature_w_per_m_k": 1.1}, "thermodynamics": {"method": "Our harmonic sums over the same r²SCAN+rVV10 modes of our DFT code, at constant volume.", "known_error": "They weren't checked against measurements. They leave out anharmonicity, expansion, the glass transition and the configurational entropy.", "heat_capacity_j_per_g_k": {"100 K": 0.116, "150 K": 0.171, "200 K": 0.216, "250 K": 0.251, "300 K": 0.277, "400 K": 0.311, "500 K": 0.33, "600 K": 0.342}, "vibrational_entropy_at_300_k_j_per_k_and_mole_of_atoms": 19.7, "zero_point_energy_mev_per_atom": 70.7}, "vibrations": {"method": "Our sums over the same harmonic r²SCAN+rVV10 modes and Allen–Feldman diffusivities of our DFT code, with the cells pooled. A participation ratio is 1 where all atoms share a mode's energy equally.", "known_error": "They weren't checked against measurements. In four cells of various glasses, VASP's wavenumbers agreed within about 5 cm⁻¹ (root mean square). So small a cell describes the lowest band poorly, and overstates a localised mode's participation ratio.", "columns": ["per cent of the modes", "their mean diffusivity in mm²/s", "per cent of the conductivity at 300 K", "their mean participation ratio at Γ", "per cent of the infrared intensity at Γ, by the Born charges of every cell"], "by_wavenumber_per_cm": {"0 to 50": [1.8, 0.831, 6.1, 0.16, 0.3], "50 to 100": [7.8, 0.47, 14.8, 0.23, 0.8], "100 to 150": [10.8, 0.366, 15.7, 0.24, 1.2], "150 to 200": [8.8, 0.327, 11.1, 0.29, 2.7], "200 to 250": [7.4, 0.248, 6.8, 0.32, 5.9], "250 to 300": [5.8, 0.255, 5.3, 0.3, 8.7], "300 to 350": [6.0, 0.286, 5.8, 0.31, 11.2], "350 to 400": [6.3, 0.298, 5.9, 0.32, 11.8], "400 to 450": [6.8, 0.319, 6.3, 0.32, 11.3], "450 to 500": [6.8, 0.313, 5.8, 0.31, 12.6], "500 to 550": [6.5, 0.299, 4.8, 0.3, 9.8], "550 to 600": [5.9, 0.282, 3.7, 0.28, 7.4], "600 to 650": [4.3, 0.278, 2.4, 0.26, 4.4], "650 to 700": [4.1, 0.299, 2.2, 0.27, 3.8], "700 to 750": [3.8, 0.267, 1.7, 0.22, 2.4], "750 to 800": [3.0, 0.211, 0.9, 0.17, 2.5], "800 to 850": [2.7, 0.154, 0.5, 0.11, 1.7], "850 to 900": [1.0, 0.077, 0.1, 0.06, 0.8], "900 to 950": [0.4, 0.048, 0.0, 0.03, 0.7]}}, "dielectric_response": {"method": "Perturbation theory in r²SCAN+rVV10 by our DFT code, on a shifted 2×2×2 mesh, with the ions' part from the harmonic modes at Γ. One soft mode can dominate that part in a cell, so these are medians over every cell.", "known_error": "These weren't themselves checked against measurements. In 356 oxide cells both constants were a median 2% above those of a method in VASP, whose static constant erred by about 25% against measured oxides. That one was 1.6 to 1.8 times too high for five of nine films with much La or Zr, and only 0.4 to 0.6 of the four highest measured constants, those of Nb₂O₅, SrTa₂O₆, LaLuO₃ and a bismuth borate.", "electronic_dielectric_constant": 5.57, "static_dielectric_constant": 25.0, "mean_born_charges_e": {"Al": 2.96, "Hf": 4.82, "N": -3.22, "O": -2.62, "Zr": 5.12}}, "run_times": ["r²SCAN+rVV10 relaxation, perturbation theory with a field and Allen–Feldman sums in our DFT code, 6 runs (96 to 101 atoms): 751 to 997 s each on 16 vCPUs (AMD EPYC)."]}